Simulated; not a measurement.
{"material": "CuZn(110) on GaN(10−10) (wurtzite structure)", "family": "metal films on covalent crystals", "design": {"metal": "CuZn(110)", "substrate": "GaN(10-10)"}, "interface": "CuZn(110) on GaN(10−10) (wurtzite structure)", "metal_structure": "caesium chloride", "model": "A clean film on a clean face, at 0 K. It is strained to a common cell with at least six of its atoms to a layer, and never to a smaller one or a multiple of that, even where the two lattices match, so it usually meets the face at many different sites. The work of adhesion is the work to part them, or twice the metal's surface energy if that is less. The contact angle follows from it by the Young–Dupré equation.", "method": "r²SCAN+rVV10 with PAW at 450 eV, in the DFT code. The learned potential PET-MAD searched for the face's reconstruction and the film's placing, and DFT relaxed the lowest that it found, with the ceramic's lower half held and the film's outer layers rigid. There is no dipole correction. Each material's crystal and surface energy, and an insulator's band edges, were calculated once beforehand, and aren't among this design's timed runs.", "check_against_measurements": {"summary": "This method failed its check. The work of adhesion was compared with published wetting, mostly read at second hand. Nearly all is of liquid drops, whose works were divided by 0.78, the median ratio of the liquids' measured tensions to the calculated surface energies. On 27 pairs, changes were 0.65 J/m² off, where 0.45 was allowed and predicting none gives 0.61, and the values were 0.7 J/m² too high on average, perhaps because the measured faces were oxidised. Changes of metal on one crystal were 0.44 off, against 0.70, and changes of crystal 0.92, against 0.36. The angle was not scored, and the height and the barrier are unchecked. Only six of the listed crystals were compared, and no film of Sb, Bi or a compound.", "properties": {}}, "warnings": ["The film is perfectly ordered, and none of its elements is let gather at a face. Its contact angle is only formal."], "work_of_adhesion_J_per_m2": 1.81, "work_to_part_J_per_m2": 1.81, "work_to_part_before_sides_relax_J_per_m2": 2.52, "work_to_part_by_PET_MAD_J_per_m2": 1.52, "given_back_as_sides_relax_J_per_m2": {"film": 0.2, "ceramic": 0.5}, "contact_angle_degrees": 83, "metal_surface_energy_J_per_m2": 1.61, "ceramic_surface_energy_mean_of_both_faces_J_per_m2": 2.07, "first_layer_above_highest_ceramic_atom_angstrom": 2.09, "first_layer_to_nearest_ceramic_atom": {"Cu–Ga": {"least_angstrom": 2.46, "mean_angstrom": 2.7, "film_atoms": 8, "film_atoms_near_the_least": 5, "near_means_within_angstrom": 0.35}, "Cu–N": {"least_angstrom": 2.0, "mean_angstrom": 2.82, "film_atoms": 8, "film_atoms_near_the_least": 2, "near_means_within_angstrom": 0.35}, "Zn–Ga": {"least_angstrom": 2.48, "mean_angstrom": 2.75, "film_atoms": 8, "film_atoms_near_the_least": 6, "near_means_within_angstrom": 0.35}, "Zn–N": {"least_angstrom": 1.99, "mean_angstrom": 2.62, "film_atoms": 8, "film_atoms_near_the_least": 4, "near_means_within_angstrom": 0.35}}, "in_the_top_angstrom_of_a_cell_of_the_bare_face": "2 N and 2 Ga", "area_angstrom2": 98.6, "film_principal_strains": [0.055, -0.0222], "angle_as_laid_between_film_shortest_in_plane_bond_and_face_shortest_repeat_degrees": 7.1, "k_mesh": [4, 2, 1], "electron_barrier_with_HSE06_edges_eV": 1.43, "ceramic_HSE06_gap_on_its_mesh_eV": 3.25, "barrier_range_over_the_middle_atoms_eV": 0.48, "barrier_definition": "The bulk's HSE06 conduction edge, lined up on the electrostatic potential at the slab's middle atoms, less the slab's r²SCAN+rVV10 Fermi level. The range is the span of those atoms' line-ups. That span is between single sites of a thin, relaxed slab, and isn't the mean's error. In 173 test designs the innermost atoms alone moved the mean by at most about 0.25 eV.", "bulk_HSE06_and_r2SCAN_edges_seconds_on_16_CPUs": 12, "crystals": ["CuZn is indexed in Pm-3m, with a = 2.906 Å, as DFT relaxed it. It started from the Crystallography Open Database's entry 9008814, which PET-MAD relaxed first."], "structure_relaxed_by_PET_MAD": {"cell_angstrom": [[3.176, 5.173, 0.0], [-12.705, 10.345, 0.0], [0.0, 0.0, 25.673]], "elements": ["Ga", "Ga", "Ga", "Ga", "Ga", "Ga", "N", "N", "N", "N", "N", "N", "Ga", "Ga", "Ga", "Ga", "Ga", "Ga", "N", "N", "N", "N", "N", "N", "Ga", "Ga", "Ga", "Ga", "Ga", "Ga", "N", "N", "N", "N", "N", "N", "Ga", "Ga", "Ga", "Ga", "Ga", "Ga", "N", "N", "N", "N", "N", "N", "Ga", "Ga", "Ga", "Ga", "Ga", "Ga", "N", "N", "N", "N", "N", "N", "Ga", "Ga", "Ga", "Ga", "Ga", "Ga", "N", "N", "N", "N", "N", "N", "Zn", "Zn", "Zn", "Zn", "Zn", "Zn", "Zn", "Zn", "Cu", "Cu", "Cu", "Cu", "Cu", "Cu", "Cu", "Cu", "Zn", "Zn", "Zn", "Zn", "Zn", "Zn", "Zn", "Zn", "Cu", "Cu", "Cu", "Cu", "Cu", "Cu", "Cu", "Cu", "Zn", "Zn", "Zn", "Zn", "Zn", "Zn", "Zn", "Zn", "Cu", "Cu", "Cu", "Cu", "Cu", "Cu", "Cu", "Cu", "Zn", "Zn", "Zn", "Zn", "Zn", "Zn", "Zn", "Zn", "Cu", "Cu", "Cu", "Cu", "Cu", "Cu", "Cu", "Cu"], "positions_angstrom": [[-9.53, 10.504, 5.717], [-6.354, 5.331, 5.717], [-6.354, 10.504, 5.717], [-3.177, 5.331, 5.717], [-0.001, 0.158, 5.717], [-0.001, 5.331, 5.717], [-9.53, 12.298, 5.5], [-6.354, 7.125, 5.5], [-6.354, 12.298, 5.5], [-3.178, 7.125, 5.5], [-0.002, 1.953, 5.5], [-0.002, 7.125, 5.5], [-7.942, 12.916, 6.298], [-4.766, 7.743, 6.298], [-7.942, 7.743, 6.298], [-1.59, 7.743, 6.298], [-11.118, 12.916, 6.298], [-1.59, 2.57, 6.298], [-11.118, 9.685, 6.34], [-4.765, 9.685, 6.34], [-7.942, 9.685, 6.34], [-4.765, 4.512, 6.34], [1.587, 4.512, 6.34], [-1.589, 4.512, 6.34], [-7.941, 10.354, 8.232], [-4.764, 5.181, 8.232], [-4.764, 10.354, 8.232], [-1.588, 5.181, 8.232], [-11.117, 10.354, 8.232], [1.588, 5.181, 8.232], [-7.941, 12.303, 8.232], [-4.764, 7.13, 8.232], [-7.941, 7.13, 8.232], [-1.588, 7.13, 8.232], [-11.117, 12.303, 8.232], [-1.588, 1.957, 8.232], [-9.526, 12.929, 9.124], [-6.35, 7.753, 9.107], [-9.533, 7.766, 9.101], [-3.18, 7.744, 9.137], [0.006, 2.578, 9.106], [-3.177, 2.593, 9.106], [-9.524, 14.882, 9.123], [-6.355, 9.706, 9.123], [-9.526, 9.718, 9.134], [-3.186, 9.705, 9.138], [0.003, 4.528, 9.105], [-3.178, 4.544, 9.152], [-9.527, 10.365, 11.002], [-3.207, 10.348, 11.006], [-6.376, 10.358, 10.971], [-3.204, 5.144, 11.05], [-9.504, 15.518, 10.988], [0.037, 5.173, 10.948], [-9.516, 12.31, 10.986], [-6.366, 7.133, 10.964], [-6.361, 12.308, 10.944], [-3.219, 7.098, 11.008], [0.03, 1.942, 10.962], [0.015, 7.111, 10.954], [-7.924, 12.941, 11.918], [-4.808, 7.79, 11.912], [-7.964, 7.812, 11.814], [-1.582, 7.691, 11.871], [1.6, 2.619, 11.878], [-1.562, 2.597, 11.812], [-11.098, 9.72, 11.906], [-4.816, 9.768, 11.96], [-7.942, 9.749, 11.936], [-4.828, 4.465, 11.888], [1.615, 4.546, 11.859], [-1.54, 4.519, 11.867], [1.364, 7.086, 14.232], [2.459, 9.821, 13.752], [-0.373, 11.719, 14.098], [-4.307, 13.585, 14.242], [-7.889, 15.51, 13.788], [-2.27, 9.287, 13.858], [-2.038, 16.181, 13.694], [-6.249, 17.958, 14.206], [1.809, 4.67, 13.852], [3.89, 7.5, 14.239], [0.158, 9.251, 14.272], [-2.818, 11.674, 14.075], [-6.831, 13.014, 14.261], [2.002, 12.219, 14.267], [-1.624, 13.832, 14.246], [-4.697, 15.969, 13.696], [2.9, 6.021, 16.005], [4.91, 8.754, 16.13], [1.083, 10.704, 16.113], [-2.489, 12.679, 16.24], [-5.867, 14.676, 15.957], [-0.301, 8.029, 16.272], [-3.915, 10.199, 15.998], [-4.682, 17.051, 16.124], [3.542, 10.783, 15.904], [2.325, 8.481, 16.072], [-1.419, 10.334, 16.028], [-5.257, 12.276, 16.141], [-8.395, 14.311, 16.005], [0.214, 13.09, 16.092], [-3.227, 15.086, 15.851], [-7.308, 16.669, 16.032], [1.346, 7.123, 18.118], [2.934, 9.709, 18.118], [-0.639, 11.649, 18.118], [-4.212, 13.589, 18.118], [-7.786, 15.528, 18.118], [-2.227, 9.063, 18.118], [-2.624, 16.175, 18.118], [-6.197, 18.115, 18.118], [2.339, 4.86, 18.118], [3.927, 7.446, 18.118], [0.354, 9.386, 18.118], [-3.22, 11.326, 18.118], [-6.793, 13.265, 18.118], [1.942, 11.972, 18.118], [-1.632, 13.912, 18.118], [-5.205, 15.852, 18.118], [3.133, 6.153, 20.173], [4.721, 8.739, 20.173], [1.148, 10.679, 20.173], [-2.426, 12.619, 20.173], [-5.999, 14.559, 20.173], [-0.44, 8.093, 20.173], [-4.014, 10.032, 20.173], [-4.411, 17.145, 20.173], [3.728, 11.002, 20.173], [2.14, 8.416, 20.173], [-1.433, 10.356, 20.173], [-5.006, 12.296, 20.173], [-8.58, 14.235, 20.173], [0.155, 12.942, 20.173], [-3.418, 14.882, 20.173], [-6.992, 16.822, 20.173]]}, "structure_relaxed_by_DFT": {"cell_angstrom": [[3.176, 5.173, 0.0], [-12.705, 10.345, 0.0], [0.0, 0.0, 25.673]], "elements": ["Ga", "Ga", "Ga", "Ga", "Ga", "Ga", "N", "N", "N", "N", "N", "N", "Ga", "Ga", "Ga", "Ga", "Ga", "Ga", "N", "N", "N", "N", "N", "N", "Ga", "Ga", "Ga", "Ga", "Ga", "Ga", "N", "N", "N", "N", "N", "N", "Ga", "Ga", "Ga", "Ga", "Ga", "Ga", "N", "N", "N", "N", "N", "N", "Ga", "Ga", "Ga", "Ga", "Ga", "Ga", "N", "N", "N", "N", "N", "N", "Ga", "Ga", "Ga", "Ga", "Ga", "Ga", "N", "N", "N", "N", "N", "N", "Zn", "Zn", "Zn", "Zn", "Zn", "Zn", "Zn", "Zn", "Cu", "Cu", "Cu", "Cu", "Cu", "Cu", "Cu", "Cu", "Zn", "Zn", "Zn", "Zn", "Zn", "Zn", "Zn", "Zn", "Cu", "Cu", "Cu", "Cu", "Cu", "Cu", "Cu", "Cu", "Zn", "Zn", "Zn", "Zn", "Zn", "Zn", "Zn", "Zn", "Cu", "Cu", "Cu", "Cu", "Cu", "Cu", "Cu", "Cu", "Zn", "Zn", "Zn", "Zn", "Zn", "Zn", "Zn", "Zn", "Cu", "Cu", "Cu", "Cu", "Cu", "Cu", "Cu", "Cu"], "positions_angstrom": [[-9.53, 10.504, 5.717], [-6.354, 5.331, 5.717], [-6.354, 10.504, 5.717], [-3.177, 5.331, 5.717], [-0.001, 0.158, 5.717], [-0.001, 5.331, 5.717], [-9.53, 12.298, 5.5], [-6.354, 7.125, 5.5], [-6.354, 12.298, 5.5], [-3.178, 7.125, 5.5], [-0.002, 1.953, 5.5], [-0.002, 7.125, 5.5], [-7.942, 12.916, 6.298], [-4.766, 7.743, 6.298], [-7.942, 7.743, 6.298], [-1.59, 7.743, 6.298], [-11.118, 12.916, 6.298], [-1.59, 2.57, 6.298], [-11.118, 9.685, 6.34], [-4.765, 9.685, 6.34], [-7.942, 9.685, 6.34], [-4.765, 4.512, 6.34], [1.587, 4.512, 6.34], [-1.589, 4.512, 6.34], [-7.941, 10.354, 8.232], [-4.764, 5.181, 8.232], [-4.764, 10.354, 8.232], [-1.588, 5.181, 8.232], [-11.117, 10.354, 8.232], [1.588, 5.181, 8.232], [-7.941, 12.303, 8.232], [-4.764, 7.13, 8.232], [-7.941, 7.13, 8.232], [-1.588, 7.13, 8.232], [-11.117, 12.303, 8.232], [-1.588, 1.957, 8.232], [-9.528, 12.928, 9.12], [-6.35, 7.752, 9.106], [-9.534, 7.766, 9.099], [-3.18, 7.741, 9.136], [0.005, 2.577, 9.107], [-3.177, 2.59, 9.109], [-9.523, 14.878, 9.113], [-6.355, 9.704, 9.112], [-9.527, 9.716, 9.123], [-3.185, 9.702, 9.13], [0.002, 4.526, 9.096], [-3.179, 4.541, 9.148], [-9.532, 10.361, 10.994], [-3.205, 10.345, 11.002], [-6.378, 10.357, 10.964], [-3.206, 5.134, 11.056], [-9.506, 15.516, 10.982], [0.025, 5.167, 10.948], [-9.518, 12.303, 10.971], [-6.366, 7.13, 10.951], [-6.367, 12.308, 10.933], [-3.221, 7.089, 10.988], [0.032, 1.935, 10.945], [0.008, 7.102, 10.941], [-7.93, 12.931, 11.913], [-4.808, 7.782, 11.909], [-7.967, 7.811, 11.812], [-1.586, 7.676, 11.878], [1.599, 2.609, 11.884], [-1.564, 2.571, 11.826], [-11.101, 9.715, 11.895], [-4.818, 9.77, 11.93], [-7.946, 9.749, 11.901], [-4.836, 4.454, 11.89], [1.61, 4.537, 11.829], [-1.544, 4.499, 11.863], [1.394, 7.122, 14.214], [2.456, 9.77, 13.765], [-0.301, 11.772, 14.039], [-4.285, 13.497, 14.244], [-7.906, 15.471, 13.8], [-2.303, 9.222, 13.89], [-2.004, 16.186, 13.676], [-6.254, 17.957, 14.167], [1.799, 4.695, 13.811], [3.91, 7.489, 14.212], [0.123, 9.293, 14.223], [-2.723, 11.62, 14.024], [-6.841, 12.983, 14.209], [2.064, 12.193, 14.22], [-1.656, 13.823, 14.214], [-4.691, 15.907, 13.69], [2.933, 6.01, 15.952], [4.927, 8.752, 16.08], [1.101, 10.691, 16.054], [-2.534, 12.683, 16.194], [-5.863, 14.665, 15.878], [-0.308, 8.043, 16.214], [-3.896, 10.199, 15.913], [-4.678, 17.04, 16.076], [3.574, 10.805, 15.887], [2.349, 8.475, 16.044], [-1.401, 10.376, 15.997], [-5.292, 12.262, 16.116], [-8.384, 14.282, 15.99], [0.184, 13.06, 16.091], [-3.226, 15.091, 15.789], [-7.264, 16.678, 16.017], [1.342, 7.119, 18.054], [2.93, 9.706, 18.054], [-0.644, 11.646, 18.054], [-4.217, 13.585, 18.054], [-7.79, 15.525, 18.054], [-2.232, 9.059, 18.054], [-2.629, 16.172, 18.054], [-6.202, 18.111, 18.054], [2.334, 4.856, 18.054], [3.922, 7.443, 18.054], [0.349, 9.382, 18.054], [-3.224, 11.322, 18.054], [-6.798, 13.262, 18.054], [1.937, 11.969, 18.054], [-1.636, 13.908, 18.054], [-5.209, 15.848, 18.054], [3.128, 6.15, 20.109], [4.716, 8.736, 20.109], [1.143, 10.676, 20.109], [-2.43, 12.615, 20.109], [-6.003, 14.555, 20.109], [-0.445, 8.089, 20.109], [-4.018, 10.029, 20.109], [-4.415, 17.142, 20.109], [3.724, 10.999, 20.109], [2.136, 8.412, 20.109], [-1.438, 10.352, 20.109], [-5.011, 12.292, 20.109], [-8.584, 14.232, 20.109], [0.15, 12.939, 20.109], [-3.423, 14.878, 20.109], [-6.996, 16.818, 20.109]]}, "run_times": ["search of a film's placings with PET-MAD (136 atoms): 113 s on 16 vCPUs (AMD EPYC).", "r²SCAN+rVV10 relaxation of a slab, 5 runs (64 to 136 atoms): 54 to 956 s each on 16 vCPUs (AMD EPYC).", "r²SCAN+rVV10 levels of a slab (136 atoms): 140 s on 16 vCPUs (AMD EPYC)."]}